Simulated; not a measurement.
{"material": "SrSnO₃/KTa₀.₂₅Nb₀.₇₅O₃ on NdScO₃(001)", "family": "junctions of perovskite oxides", "design": {"substrate": "NdScO3", "face": "001", "first": "SrSnO3", "second": "KTa0.25Nb0.75O3"}, "junction": "SrSnO₃/KTa₀.₂₅Nb₀.₇₅O₃ on NdScO₃(001)", "structure": "perovskite", "substrate": "NdScO₃", "face": "(001)", "method": {"program": "dft", "version": "0.2.0 for most permittivities and relaxations of superlattices", "settings": "PAW at 520 eV. Each layer is relaxed in r²SCAN as a strained bulk crystal. Its band edges are those of a dielectric-dependent hybrid, which is PBE0 with its share of exact exchange set once to the inverse of the layer's electronic permittivity in r²SCAN. r²SCAN adds the shifts from a finer k-mesh and from spin–orbit coupling. The potentials at the atoms of an r²SCAN superlattice line up the two layers, whose middles are held while the interfaces relax, and the barriers are the mean of its two interfaces'."}, "check_against_measurements": {"summary": "The barrier for holes was compared with five measured junctions (Schafranek et al., 2011; Treske et al., 2015; Baniecki et al., 2017; Kim et al., 2019; Hoffmann et al., 2026), which are too few for a verdict. Two of the five are photoemission values that their authors think 0.3 and 0.4 eV too small, and two more junctions were left out since laboratories disagree. Its mean error was 0.58 eV in a value, more than the measured values' mean size of 0.34 eV, and 0.43 eV in a change between two junctions, which beats predicting no change (0.73 eV) only through one of the five. Two barriers calculated as 1.1 eV were measured as 0.16 and 0.30 eV, and one calculated as −0.54 eV as 0.15 eV. HSE06, which hadn't been chosen beforehand, did better on the same five, with 0.37 eV in a value and 0.16 eV in a change. The barrier for electrons did worse than predicting no change, with a mean error of 1.2 eV on six junctions, whose values were derived from valence offsets and gaps, or from tunnelling fits that their authors call underestimates (Kim et al., 2017 and 2019; Cho et al., 2021). Alloys and the gaps are unchecked.", "properties": {"barrier for holes": {"bar": "missed, with too few cases, an error in a change of 0.43 eV, against a bar of 0.35 and 0.73 for predicting no change, and an error in a value of 0.58 eV, against a bar of 0.17", "least_change_taken_as_resolved": "0.75 eV"}}, "failed": {"barrier for electrons": "an error in a change of 0.83 eV, against a bar of 0.13 and 0.27 for predicting no change"}}, "warnings": "An alloy is one small ordered cell, the interfaces are undoped, and the atoms don't vibrate. Whether a layer could be grown, or would relax its strain, separate or take another structure, is untested. Each bulk layer keeps a centre of inversion, so a ferroelectric is calculated unpolarised. The superlattice's free planes can polarise. In five junctions with a titanate, barring their moves in the plane changed the r²SCAN line-up by up to 0.05 eV. Relaxed in the DFT code's r²SCAN, eleven alloys' lattice constants lay from 0.1% below to 0.8% above the interpolated ones, so an alloy's strains can be out by that much. Two B cations in equal amounts are in rock-salt order, whose gap may be far from a random alloy's. The layers share an AO plane at one interface and a BO₂ plane at the other, and the barriers are the mean of the two. Those planes leave no charge even where the cations' valences differ, so any electron gas is left out.", "definitions": "The barrier for electrons is the second layer's conduction edge less the first's, and that for holes is the first's valence edge less the second's. Of the four methods, the last is the result, and the only one that the check against measurements speaks of. The substrate only sets the lattice in the plane. Strain is positive under tension, against a lattice that in an alloy is interpolated linearly between calculated ones.", "barriers_from_the_first_layer_into_the_second_eV": {"r²SCAN": {"electrons": -0.687, "holes": -0.088}, "HSE06": {"electrons": -0.604, "holes": -0.208}, "dielectric-dependent hybrid": {"electrons": -0.763, "holes": -0.648}, "that hybrid with spin–orbit coupling": {"electrons": -0.787, "holes": -0.651}}, "calculated_alignment": "straddling (type I)", "layers": [{"material": "SrSnO₃", "is_an_ordered_model_of_an_alloy": false, "strains_along_the_cell_vectors_in_the_plane_percent": [-0.7, -0.7], "principal_strains_in_the_plane_percent": [-0.7, -0.7], "strain_along_the_growth_percent": 0.51, "mean_bonds_A": {"Sn–O": 2.055}, "mean_B_O_B_angles_degrees": {"in the plane": 157.5, "across the plane": 159.3}, "electronic_permittivity_r2scan": 3.96, "share_of_exact_exchange": 0.253, "orbitals_of_the_edges_r2scan": {"valence": {"O 2p": 0.992, "Sr 4p": 0.005}, "conduction": {"O 2s": 0.24, "O 2p": 0.202, "Sn 5s": 0.458, "Sr 4s": 0.008, "Sr 5s": 0.092}}, "gap_eV": {"r²SCAN": 2.73, "HSE06": 3.651, "dielectric-dependent hybrid": 4.406, "that hybrid with spin–orbit coupling": 4.411}, "structure_before_relaxing_A": {"symbols": ["O", "O", "O", "O", "O", "O", "O", "O", "O", "O", "O", "O", "Sn", "Sn", "Sn", "Sn", "Sr", "Sr", "Sr", "Sr"], "cell": [[5.683, 0.0, 0.0], [0.0, 5.683, 0.0], [0.0, 0.0, 8.128134]], "positions": [[1.278675, 1.562825, -0.203192], [4.120175, 1.278675, 0.203192], [1.562825, 4.404325, -0.203192], [4.404325, 4.120175, 0.203192], [0.284166, 0.0, 2.032033], [2.557334, 2.8415, 2.032033], [1.278675, 1.562825, 4.267259], [4.120175, 1.278675, 3.860875], [1.562825, 4.404325, 4.267259], [4.404325, 4.120175, 3.860875], [-0.284166, 0.0, 6.0961], [3.125666, 2.8415, 6.0961], [0.0, 0.0, 0.0], [2.8415, 2.8415, 0.0], [0.0, 0.0, 4.064067], [2.8415, 2.8415, 4.064067], [2.8415, 0.0, 2.032033], [0.0, 2.8415, 2.032033], [2.8415, 0.0, 6.0961], [0.0, 2.8415, 6.0961]]}, "structure_after_relaxing_A": {"symbols": ["O", "O", "O", "O", "O", "O", "O", "O", "O", "O", "O", "O", "Sn", "Sn", "Sn", "Sn", "Sr", "Sr", "Sr", "Sr"], "cell": [[5.683, 0.0, 0.0], [0.0, 5.683, 0.0], [0.0, 0.0, 8.135002]], "positions": [[1.215596, 1.624338, 7.858561], [4.057096, 1.217162, 0.276441], [1.625904, 4.465838, 7.858561], [4.467404, 4.058662, 0.276441], [0.364585, 0.070039, 2.033751], [2.476915, 2.911539, 2.033751], [1.215596, 1.624338, 4.343943], [4.057096, 1.217162, 3.79106], [1.625904, 4.465838, 4.343943], [4.467404, 4.058662, 3.79106], [5.318415, -0.070039, 6.101252], [3.206085, 2.771461, 6.101252], [0.0, -0.0, -0.0], [2.8415, 2.8415, -0.0], [0.0, -0.0, 4.067501], [2.8415, 2.8415, 4.067501], [2.871089, -0.152507, 2.033751], [-0.029589, 2.688993, 2.033751], [2.811911, 0.152507, 6.101252], [0.029589, 2.994007, 6.101252]]}}, {"material": "KTa₀.₂₅Nb₀.₇₅O₃", "is_an_ordered_model_of_an_alloy": true, "strains_along_the_cell_vectors_in_the_plane_percent": [0.6, 0.6], "principal_strains_in_the_plane_percent": [0.6, 0.6], "strain_along_the_growth_percent": -0.22, "mean_bonds_A": {"Ta–O": 2.002, "Nb–O": 2.004}, "mean_B_O_B_angles_degrees": {"in the plane": 180.0, "across the plane": 180.0}, "electronic_permittivity_r2scan": 5.55, "share_of_exact_exchange": 0.18, "orbitals_of_the_edges_r2scan": {"valence": {"O 2p": 1.0}, "conduction": {"Ta 5d": 0.016, "Nb 4d": 0.984}}, "gap_eV": {"r²SCAN": 1.955, "HSE06": 2.839, "dielectric-dependent hybrid": 2.995, "that hybrid with spin–orbit coupling": 2.973}, "structure_before_relaxing_A": {"symbols": ["O", "O", "O", "O", "O", "O", "O", "O", "O", "O", "O", "O", "Ta", "Nb", "Nb", "Nb", "K", "K", "K", "K"], "cell": [[5.683, 0.0, 0.0], [0.0, 5.683, 0.0], [0.0, 0.0, 7.960288]], "positions": [[1.278675, 1.562825, -0.199005], [4.120175, 1.278675, 0.199005], [1.562825, 4.404325, -0.199005], [4.404325, 4.120175, 0.199005], [0.284154, 0.0, 1.990072], [2.557346, 2.8415, 1.990072], [1.278675, 1.562825, 4.179148], [4.120175, 1.278675, 3.781139], [1.562825, 4.404325, 4.179148], [4.404325, 4.120175, 3.781139], [-0.284154, 0.0, 5.970216], [3.125654, 2.8415, 5.970216], [0.0, 0.0, 0.0], [2.8415, 2.8415, 0.0], [0.0, 0.0, 3.980144], [2.8415, 2.8415, 3.980144], [2.8415, 0.0, 1.990072], [0.0, 2.8415, 1.990072], [2.8415, 0.0, 5.970216], [0.0, 2.8415, 5.970216]]}, "structure_after_relaxing_A": {"symbols": ["O", "O", "O", "O", "O", "O", "O", "O", "O", "O", "O", "O", "Ta", "Nb", "Nb", "Nb", "K", "K", "K", "K"], "cell": [[5.683, 0.0, 0.0], [0.0, 5.683, 0.0], [-4.3e-05, -2e-06, 7.971648]], "positions": [[1.419018, 1.419048, 7.971616], [4.263952, 1.419068, 4.3e-05], [1.419005, 4.263931, 7.971605], [4.263939, 4.26395, 3.2e-05], [4.6e-05, -3.3e-05, 1.991893], [2.841397, 2.841462, 1.992214], [1.420862, 1.420837, 3.985881], [4.262185, 1.420828, 3.985777], [1.420772, 4.26217, 3.985871], [4.262095, 4.262161, 3.985767], [5.682911, 3.2e-05, 5.979755], [2.84156, 2.841536, 5.979434], [0.0, -0.0, -0.0], [2.8415, 2.8415, -0.0], [-2.2e-05, -1e-06, 3.985824], [2.841478, 2.841499, 3.985824], [2.841481, 7e-06, 1.996209], [-7.6e-05, 2.841504, 1.996233], [2.841476, -9e-06, 5.975439], [3.3e-05, 2.841494, 5.975415]]}}], "superlattice": {"thicknesses_A": {"KTa₀.₂₅Nb₀.₇₅O₃": 21.9, "SrSnO₃": 26.4}, "atoms_held": [1, 3, 6, 8, 11, 14, 17, 20, 23, 26, 29, 31, 34, 36, 39, 42, 45, 48, 51, 53, 56, 59, 63, 66, 70, 73, 76, 79, 82, 85, 89, 92, 95, 98, 102, 105, 108, 111, 115, 118], "structure_before_relaxing_A": {"symbols": ["O", "O", "O", "O", "O", "O", "O", "O", "O", "O", "O", "O", "O", "O", "O", "O", "O", "O", "O", "O", "O", "O", "O", "O", "O", "O", "O", "O", "O", "O", "O", "O", "O", "Ta", "Ta", "Ta", "Nb", "Nb", "Nb", "Nb", "Nb", "Nb", "Nb", "Nb", "K", "K", "K", "K", "K", "K", "K", "K", "K", "K", "K", "O", "O", "O", "O", "O", "O", "O", "O", "O", "O", "O", "O", "O", "O", "O", "O", "O", "O", "O", "O", "O", "O", "O", "O", "O", "O", "O", "O", "O", "O", "O", "O", "O", "O", "O", "O", "O", "O", "O", "Sn", "Sn", "Sn", "Sn", "Sn", "Sn", "Sn", "Sn", "Sn", "Sn", "Sn", "Sn", "Sn", "Sr", "Sr", "Sr", "Sr", "Sr", "Sr", "Sr", "Sr", "Sr", "Sr", "Sr", "Sr", "Sr"], "cell": [[5.683, 0.0, 0.0], [0.0, 5.683, 0.0], [-0.000118, -6e-06, 48.360788]], "positions": [[1.418943, 1.419044, 48.360756], [1.419018, 1.419048, 7.971616], [1.418975, 1.419046, 15.943264], [4.263909, 1.419066, 7.971691], [4.263866, 1.419064, 15.943339], [1.41893, 4.263927, 48.360746], [1.419005, 4.263931, 7.971605], [1.418962, 4.263929, 15.943253], [4.263896, 4.263948, 7.97168], [4.263853, 4.263946, 15.943328], [4.6e-05, 5.682967, 1.991893], [3e-06, 5.682965, 9.963541], [-4e-05, 5.682963, 17.935189], [2.841397, 2.841462, 1.992214], [2.841354, 2.84146, 9.963862], [2.841311, 2.841458, 17.93551], [1.420862, 1.420837, 3.985881], [1.420819, 1.420835, 11.957529], [1.420776, 1.420833, 19.929177], [4.262185, 1.420828, 3.985777], [4.262142, 1.420826, 11.957425], [4.262099, 1.420824, 19.929073], [1.420772, 4.26217, 3.985871], [1.420729, 4.262168, 11.957519], [1.420686, 4.262166, 19.929167], [4.262095, 4.262161, 3.985767], [4.262052, 4.262159, 11.957415], [4.262009, 4.262157, 19.929063], [5.682911, 3.2e-05, 5.979755], [5.682868, 3e-05, 13.951403], [2.84156, 2.841536, 5.979434], [2.841517, 2.841534, 13.951082], [2.841474, 2.841532, 21.92273], [0.0, -0.0, 0.0], [5.682957, 5.682998, 7.971648], [5.682914, 5.682996, 15.943296], [2.841457, 2.841498, 7.971648], [2.841414, 2.841496, 15.943296], [5.682978, 5.682999, 3.985824], [5.682935, 5.682997, 11.957472], [5.682892, 5.682995, 19.92912], [2.841478, 2.841499, 3.985824], [2.841435, 2.841497, 11.957472], [2.841392, 2.841495, 19.92912], [2.841481, 7e-06, 1.996209], [2.841438, 5e-06, 9.967857], [2.841395, 3e-06, 17.939505], [5.682924, 2.841504, 1.996233], [5.682881, 2.841502, 9.967881], [5.682838, 2.8415, 17.939529], [2.841476, 5.682991, 5.975439], [2.841433, 5.682989, 13.947087], [3.3e-05, 2.841494, 5.975415], [-1e-05, 2.841492, 13.947063], [-5.3e-05, 2.84149, 21.918711], [1.215478, 1.624332, 23.679341], [1.215478, 1.624332, 31.814343], [1.215478, 1.624332, 39.949345], [4.056978, 1.217156, 24.232223], [4.056978, 1.217156, 32.367225], [4.056978, 1.217156, 40.502227], [4.057096, 1.217162, 0.276441], [1.625786, 4.465832, 23.679341], [1.625786, 4.465832, 31.814343], [1.625786, 4.465832, 39.949345], [4.467286, 4.058656, 24.232223], [4.467286, 4.058656, 32.367225], [4.467286, 4.058656, 40.502227], [4.467404, 4.058662, 0.276441], [0.364467, 0.070034, 25.989533], [0.364467, 0.070034, 34.124535], [0.364467, 0.070034, 42.259537], [2.476797, 2.911534, 25.989533], [2.476797, 2.911533, 34.124535], [2.476797, 2.911534, 42.259537], [1.215478, 1.624332, 28.299725], [1.215478, 1.624332, 36.434727], [1.215478, 1.624332, 44.569729], [4.056978, 1.217156, 27.746842], [4.056978, 1.217156, 35.881844], [4.056978, 1.217156, 44.016846], [1.625786, 4.465832, 28.299725], [1.625786, 4.465832, 36.434727], [1.625786, 4.465832, 44.569729], [4.467286, 4.058656, 27.746842], [4.467286, 4.058656, 35.881844], [4.467286, 4.058656, 44.016846], [5.318297, 5.612956, 21.922032], [5.318297, 5.612956, 30.057034], [5.318297, 5.612956, 38.192036], [5.318297, 5.612956, 46.327038], [3.205967, 2.771456, 30.057034], [3.205967, 2.771456, 38.192036], [3.205967, 2.771456, 46.327038], [5.682882, 5.682994, 23.955782], [5.682882, 5.682994, 32.090784], [5.682882, 5.682994, 40.225786], [2.841382, 2.841494, 23.955782], [2.841382, 2.841494, 32.090784], [2.841382, 2.841494, 40.225786], [2.8415, 2.8415, -0.0], [5.682882, 5.682994, 28.023283], [5.682882, 5.682994, 36.158285], [5.682882, -5e-06, 44.293287], [2.841382, 2.841494, 28.023283], [2.841382, 2.841494, 36.158285], [2.841382, 2.841494, 44.293287], [2.870971, 5.530488, 25.989533], [2.870971, 5.530488, 34.124535], [2.870971, 5.530488, 42.259537], [5.653293, 2.688988, 25.989533], [5.653293, 2.688987, 34.124535], [5.653293, 2.688987, 42.259537], [2.811793, 0.152502, 21.922032], [2.811793, 0.152502, 30.057034], [2.811793, 0.152502, 38.192036], [2.811793, 0.152502, 46.327038], [0.029471, 2.994001, 30.057034], [0.029471, 2.994002, 38.192036], [0.029471, 2.994002, 46.327038]]}, "structure_after_relaxing_A": {"symbols": ["O", "O", "O", "O", "O", "O", "O", "O", "O", "O", "O", "O", "O", "O", "O", "O", "O", "O", "O", "O", "O", "O", "O", "O", "O", "O", "O", "O", "O", "O", "O", "O", "O", "Ta", "Ta", "Ta", "Nb", "Nb", "Nb", "Nb", "Nb", "Nb", "Nb", "Nb", "K", "K", "K", "K", "K", "K", "K", "K", "K", "K", "K", "O", "O", "O", "O", "O", "O", "O", "O", "O", "O", "O", "O", "O", "O", "O", "O", "O", "O", "O", "O", "O", "O", "O", "O", "O", "O", "O", "O", "O", "O", "O", "O", "O", "O", "O", "O", "O", "O", "O", "Sn", "Sn", "Sn", "Sn", "Sn", "Sn", "Sn", "Sn", "Sn", "Sn", "Sn", "Sn", "Sn", "Sr", "Sr", "Sr", "Sr", "Sr", "Sr", "Sr", "Sr", "Sr", "Sr", "Sr", "Sr", "Sr"], "cell": [[5.683, 0.0, 0.0], [0.0, 5.683, 0.0], [-0.000118, -6e-06, 48.360788]], "positions": [[1.40951, 1.387548, 48.147196], [1.419018, 1.419048, 7.971616], [1.392124, 1.414944, 15.934024], [4.263909, 1.419066, 7.971691], [4.238446, 1.428291, 15.951135], [1.382357, 4.289992, 48.143979], [1.419005, 4.263931, 7.971605], [1.391849, 4.271319, 15.934003], [4.263896, 4.263948, 7.97168], [4.237921, 4.260852, 15.950964], [0.074704, 5.67439, 1.972599], [3e-06, 5.682965, 9.963541], [0.001551, 5.684138, 17.934875], [2.773869, 2.827216, 2.037407], [2.841354, 2.84146, 9.963862], [2.783885, 2.844166, 17.926589], [1.411231, 1.387571, 4.015972], [1.420819, 1.420835, 11.957529], [1.41559, 1.391854, 20.002512], [4.27771, 1.384228, 3.969707], [4.262142, 1.420826, 11.957425], [4.221938, 1.42037, 19.873431], [1.423161, 4.239857, 4.01971], [1.420729, 4.262168, 11.957519], [1.407092, 4.290774, 19.995314], [4.259264, 4.236271, 3.972965], [4.262052, 4.262159, 11.957415], [4.204228, 4.291005, 19.881332], [5.673074, -0.00979, 5.984157], [5.682868, 3e-05, 13.951403], [2.851106, 2.827351, 5.987101], [2.841517, 2.841534, 13.951082], [2.955598, 2.818829, 21.865067], [-0.022046, 0.018951, 0.011075], [5.682957, 5.682998, 7.971648], [5.791163, 5.684096, 15.938891], [2.841457, 2.841498, 7.971648], [2.949991, 2.843478, 15.94167], [5.690546, 5.821985, 4.003926], [5.682935, 5.682997, 11.957472], [5.791444, 5.69414, 19.931364], [2.836474, 2.987757, 3.973501], [2.841435, 2.841497, 11.957472], [2.972823, 2.858415, 19.925401], [2.844952, 0.048432, 1.996375], [2.841438, 5e-06, 9.967857], [2.885891, 0.007955, 17.90933], [5.67717, 2.887489, 1.998964], [5.682881, 2.841502, 9.967881], [5.744833, 2.846062, 17.929596], [2.844927, 5.717233, 5.991271], [2.841433, 5.682989, 13.947087], [-0.002438, 2.875838, 5.991392], [-1e-05, 2.841492, 13.947063], [0.03645, 2.873771, 21.95433], [1.292481, 1.544675, 23.800239], [1.215478, 1.624332, 31.814343], [1.212164, 1.626398, 39.959656], [4.083308, 1.213663, 24.110775], [4.056978, 1.217156, 32.367225], [4.053175, 1.211752, 40.501218], [4.321272, 1.431493, 0.004874], [1.667175, 4.479366, 23.754981], [1.625786, 4.465832, 31.814343], [1.629073, 4.467473, 39.958824], [4.43225, 4.089924, 24.184495], [4.467286, 4.058656, 32.367225], [4.470726, 4.05324, 40.500849], [4.268406, 4.32425, 0.001743], [0.317079, 0.044088, 25.997526], [0.364467, 0.070034, 34.124535], [0.339694, 0.05941, 42.256808], [2.521212, 2.898386, 25.996539], [2.476797, 2.911533, 34.124535], [2.502818, 2.903102, 42.259269], [1.210077, 1.629615, 28.282155], [1.215478, 1.624332, 36.434727], [1.171133, 1.65501, 44.520139], [4.047606, 1.203923, 27.757336], [4.056978, 1.217156, 35.881844], [4.027147, 1.173328, 44.086735], [1.635891, 4.471854, 28.289655], [1.625786, 4.465832, 36.434727], [1.664257, 4.496898, 44.525311], [4.48727, 4.037291, 27.767493], [4.467286, 4.058656, 35.881844], [4.496661, 4.019423, 44.090401], [5.489585, 5.671539, 21.859457], [5.322307, 5.61453, 30.06061], [5.318297, 5.612956, 38.192036], [5.4616, 5.660736, 46.34377], [3.202667, 2.768451, 30.061271], [3.205967, 2.771456, 38.192036], [3.098471, 2.802161, 46.321909], [5.713077, 5.657967, 23.958725], [5.682882, 5.682994, 32.090784], [5.67958, 5.68118, 40.221962], [2.835414, 2.830604, 23.963634], [2.841382, 2.841494, 32.090784], [2.844635, 2.839716, 40.222378], [2.840658, 2.859007, 0.001466], [5.678949, 5.679837, 28.02712], [5.682882, 5.682994, 36.158285], [5.695513, -0.014067, 44.289718], [2.848773, 2.842414, 28.027493], [2.841382, 2.841494, 36.158285], [2.827224, 2.826687, 44.292682], [2.86083, 5.5576, 25.961305], [2.870971, 5.530488, 34.124535], [2.865505, 5.528617, 42.264763], [5.66736, 2.698789, 25.970554], [5.653293, 2.688987, 34.124535], [5.658004, 2.687824, 42.265929], [2.887785, 0.067936, 21.981117], [2.812138, 0.152465, 30.051612], [2.811793, 0.152502, 38.192036], [2.852272, 0.061017, 46.357447], [0.03046, 2.992011, 30.049581], [0.029471, 2.994002, 38.192036], [-0.013448, 2.900947, 46.359229]]}}, "run_times": ["r²SCAN relaxation of a strained layer in the DFT code, 4 runs (20 atoms): 37 to 76 s each on 16 vCPUs (Intel Xeon).", "r²SCAN bands and permittivity of a strained layer in the DFT code, 2 runs (20 atoms): 52 to 89 s each on 16 vCPUs (AMD EPYC, Intel Xeon).", "r²SCAN, HSE06, dielectric-dependent hybrid and spin–orbit levels of a strained layer in the DFT code, 2 runs (20 atoms): 158 to 211 s each on 16 vCPUs (Intel Xeon).", "r²SCAN relaxation of the superlattice (120 atoms): 269 s on 16 vCPUs (AMD EPYC)."]}